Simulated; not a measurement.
{"step": "Ti(CH3CH(CH3)O)* → TiO* + CH3CHCH3*", "face": "TiN(100)", "about": "Part of a network of reactions for the thermal atomic layer deposition of TiN on itself. The slab was cut from the crystal at rev-vdW-DF2's lattice (a = 4.230 Å), and is 6.4 Å thick, with its lowest 50% of atoms held and N and Ti outermost. In rev-vdW-DF2 it had the lowest surface energy of 6 endings with the film's own formula, of 6 low-index faces that aren't polar, each in its smallest cell. In rev-vdW-DF2's tests of this slab with Cl, CO and an adatom, a finer k-mesh than the energies' moved an energy of adsorption by up to 0.03 eV (1.4%), a wider cell (where the site was the same) by 0.010 eV (0.5%), and more held layers by 0.12 eV (6.2%), where the percentages are of those energies' mean size. Its low work function can bring the program's warning of density in the vacuum, but 7.5 Å more vacuum moved the energies of NH₃, NH₂ and Br by under 0.001 eV (0.1% of their binding). Vibrations are taken on a rigid slab, so by the reduced mass the stretch of a bond to one of its N, other than H's, can be a quarter or more too low.", "method": "Plane-wave PAW DFT in our DFT code. rev-vdW-DF2 made the structures and vibrations, from starts that learned potentials proposed, and r²SCAN+rVV10, optB88-vdW and RPBE are single points on those structures. optB88-vdW is close kin to rev-vdW-DF2, so their agreement shows little, and RPBE has no dispersion, so it binds large fragments too weakly. A star marks what is adsorbed. Each fragment is alone in its cell on a clean face, where a film that grows is crowded and rough. Energies are electronic, with no zero-point energy unless they say so. The slab is Ti48N48, with its lowest 48 atoms held, in a cell of 1.07 nm² by 25 Å, with a dipole correction. Its k-mesh is 2×2 shifted for structures and 3×3 for energies, which are extrapolated from a Gaussian smearing of 0.2 eV. Each energy had a search for lower electronic states. rev-vdW-DF2's also tested for a magnet, and the other methods have spin only where it found one. Wavenumbers are with the slab held still, so by the reduced mass the stretch of a bond to one of its atoms is too low, by up to about half where that atom is much the lighter. Reactants and products are each at their lowest found, and apart, from runs that aren't among those timed here. Atoms count as bonded within 1.22 times the sum of their covalent radii plus 0.1 Å, and hollows of different stacking aren't told apart.", "search": "The learned potential PET-MAD began 18 scans and 40 guesses with the bonds half made, and refined the lowest, which it also tried at 24 other places. Another learned potential climbed from 32 copies of the lowest tops. DFT tried 4 of the lowest paths, and a lower one may exist. Moves between sites and conformers are taken to be faster than the step. One calculator jumped between all these structures, which is the likely cause of any warning on its trajectory's energy.", "known_errors": ["Against 15 barriers of small molecules on Ru, Rh, Ir and NiAl, derived from measurements (three are those of functionals that match molecular beams, one of them RPBE), the mean absolute error was 0.41 eV (46% of the mean size) in rev-vdW-DF2, 0.50 (55%) in r²SCAN+rVV10, 0.35 (39%) in optB88-vdW and 0.16 (18%) in RPBE. On average rev-vdW-DF2 put the 7 from the gas 0.56 eV (77%) too low, the 5 splittings on the surface 0.29 eV (31%) too low and the 3 recombinations 0.28 eV (22%) too high. In rev-vdW-DF2, 29 differences between them of over 0.2 eV (0.87 on average) were 58% off, and 86% had the right sign. So rev-vdW-DF2 missed our pass mark (0.2 eV and 25%, with differences under 50% off and 85% right in sign). RPBE met it. Trends between faces are barely tested. No measured case had a halogen, a precursor or a large ligand, or was on Mo or a silicide.", "In all 26 whole reactions that were checked against tabulated enthalpies (of metal halides, carbonyls and RuO₄), all four methods put the way from the gaseous precursor to the film too far uphill, by a mean 1.6 to 1.9 eV a molecule (47% to 57% of the mean size). Their spread doesn't show this error, and how it's shared among the steps is unknown.", "A random 162 steps were searched again on PET-MAD alone, about three times as hard and from another seed. In rev-vdW-DF2 its top was over 0.1 eV lower (about 14% of a typical barrier) in 24, and that much higher in 11. Only 10 of the lower ones were converged saddles that lead to the products, and those were at most 0.5 eV lower.", "As a test of the program alone, VASP made r²SCAN+rVV10 single points on the same structures for 1099 steps of smaller fragments without spin. Its barriers differed from our DFT code's by a mean 0.004 eV (0.6% of their mean size), and by at most 0.03."], "outcome": "The top is a saddle that was converged on DFT's forces, with a negative curvature along its mode. DFT relaxations from its two sides gave the structures before and after it. Those could stop at 0.05 eV/Å, so either may be a shelf and no true minimum.", "top_above_the_reactants_eV": {"rev-vdW-DF2": 0.87, "r²SCAN+rVV10": 0.98, "optB88-vdW": 0.82, "RPBE": 0.89, "range": "0.16 eV, 18% of their mean size (0.16 eV without RPBE)"}, "reaction_energy_eV": {"rev-vdW-DF2": -0.66, "r²SCAN+rVV10": -0.68, "optB88-vdW": -0.73, "RPBE": -0.55, "range": "0.18 eV, 27% of their mean size (0.07 eV without RPBE)", "signs": "agree"}, "rates": {"about": "By transition-state theory, at kT/h over the highest in free energy of the top and the two sides, with no tunnelling, diffusion or count of equivalent paths. Where two fragments meet, a constant is per site, and is to be multiplied by both coverages. The adsorbate's atoms vibrate harmonically on a rigid slab, with imaginary modes and those under 50 cm⁻¹ raised to that, which understates the entropy of what is loosely bound.", "°C": [200, 300, 400], "forward": {"rev-vdW-DF2_zero_point_change_to_the_top_eV": -0.12, "rev-vdW-DF2_prefactor_over_the_top_at_300_°C_per_s": "2.4e+13", "log10_rate_constant_per_s": {"rev-vdW-DF2": [5.3, 6.8, 7.9], "r²SCAN+rVV10": [4.1, 5.8, 7.0], "optB88-vdW": [5.8, 7.2, 8.2], "RPBE": [5.1, 6.6, 7.7], "range": [1.7, 1.4, 1.2], "range_without_RPBE": [1.7, 1.4, 1.2]}}, "backward": {"rev-vdW-DF2_zero_point_change_to_the_top_eV": -0.04, "rev-vdW-DF2_prefactor_over_the_top_at_300_°C_per_s": "5.0e+13", "log10_rate_constant_per_s": {"rev-vdW-DF2": [-2.3, 0.6, 2.6], "r²SCAN+rVV10": [-3.7, -0.6, 1.6], "optB88-vdW": [-2.5, 0.4, 2.4], "RPBE": [-1.4, 1.3, 3.2], "range": [2.3, 1.9, 1.6], "range_without_RPBE": [1.4, 1.2, 1.0]}}}, "in_rev-vdW-DF2": {"apart": {"Ti(CH3CH(CH3)O)*": "Ti to 1 N and 4 Ti; O to 1 Ti", "TiO*": "Ti to 1 N and 4 Ti; O to 1 Ti", "CH3CHCH3*": "C to 1 Ti"}, "along_the_path": {"before": {"eV_against_the_top_on_the_structures_mesh": -0.86, "parting_C6–O12_Å": 1.44, "bonded": "Ti to 1 N and 4 Ti; O to 1 Ti"}, "top": {"eV_against_the_top_on_the_structures_mesh": 0.0, "parting_C6–O12_Å": 2.08, "bonded": "Ti to 1 N and 4 Ti; O to 1 Ti"}, "after": {"eV_against_the_top_on_the_structures_mesh": -0.2, "parting_C6–O12_Å": 3.0, "bonded": "Ti to 1 N and 4 Ti; O to 1 Ti"}}, "at_the_top": {"bonds_to_the_slab_Å": {"Ti1–N(s)": [1.89], "Ti1–Ti(s)": [2.76, 2.96, 2.97, 3.12], "O12–Ti(s)": [2.04]}, "own_bonds_Å": {"C2–C6": 1.48, "C6–C8": 1.48, "Ti1–O12": 1.77}, "bader_charge_e": 0.05, "bader_charges_e": {"Ti1": 0.94, "C2": 0.03, "C6": 0.1, "C8": 0.03, "O12": -1.04}, "work_function_eV": {"clean": 3.17, "with_it": 2.95}, "d_band_centre_of_the_bonded_atoms_when_clean_eV": 0.79, "moment_of_the_cell_μB": 1.03, "largest_move_of_a_slab_atom_Å": 0.19, "wavenumbers_cm-1": "357i 43 79 86 95 127 139 148 155 215 263 297 351 395 638 748 866 885 910 1020 1133 1152 1313 1334 1347 1410 1415 1422 1435 2868 2869 2915 2916 2981 2985 3054", "structure_Å": "Ti1 0.00 0.00 1.89; C2 -0.49 -4.05 3.32; H3 -0.33 -4.61 2.38; H4 -1.45 -3.52 3.27; H5 -0.57 -4.81 4.13; C6 0.64 -3.11 3.57; H7 0.49 -2.36 4.35; C8 2.04 -3.53 3.31; H9 2.43 -4.17 4.13; H10 2.71 -2.66 3.22; H11 2.10 -4.13 2.39; O12 0.34 -1.73 2.04; Ti(s) 0.39 -1.99 0.02; Ti(s) -0.47 2.33 -0.12; Ti(s) 2.12 0.61 -0.09; Ti(s) -2.20 -0.26 -0.09; N(s) -0.04 0.18 0.01"}}, "run_times": ["a search for a fragment's poses with the learned potential PET-MAD (108 atoms): 601 s on 16 vCPUs (AMD EPYC).", "a search for a step's saddles with the learned potential PET-MAD (108 atoms): 1,306 s on 16 vCPUs (Intel Xeon).", "rev-vdW-DF2 search for a saddle and its ends in our DFT code, with the learned potential PET-MAD choosing the steps, 2 runs (108 atoms): 1,689 to 1,870 s each on 16 vCPUs (AMD EPYC).", "rev-vdW-DF2 relaxation of a slab in our DFT code (96 atoms): 72 s on 16 vCPUs (Intel Xeon).", "rev-vdW-DF2 single point on a slab in our DFT code, with a search for lower electronic states, 2 runs (96 atoms): 53 to 339 s each on 16 vCPUs (AMD EPYC, Intel Xeon).", "r²SCAN+rVV10 single point on a slab in our DFT code, with a search for lower electronic states (96 atoms): 141 s on 16 vCPUs (AMD EPYC).", "optB88-vdW single point on a slab in our DFT code, with a search for lower electronic states (96 atoms): 53 s on 16 vCPUs (AMD EPYC).", "RPBE single point on a slab in our DFT code, with a search for lower electronic states (96 atoms): 125 s on 16 vCPUs (Intel Xeon).", "searches for saddles and their ends with a learned potential, and not DFT (108 atoms): 22 s on one shared H100.", "rev-vdW-DF2 single point on a slab in our DFT code, with a search for lower electronic states (108 atoms): 225 s on 32 vCPUs (AMD EPYC).", "r²SCAN+rVV10 single point on a slab in our DFT code, with a search for lower electronic states (108 atoms): 673 s on 32 vCPUs (Intel Xeon).", "optB88-vdW single point on a slab in our DFT code, with a search for lower electronic states (108 atoms): 184 s on 32 vCPUs (AMD EPYC).", "RPBE single point on a slab in our DFT code, with a search for lower electronic states (108 atoms): 304 s on 32 vCPUs (Intel Xeon).", "rev-vdW-DF2 force constants of an adsorbate by finite differences in our DFT code, 2 runs (108 atoms): 1,113 to 1,735 s each on 16 vCPUs (AMD EPYC, Intel Xeon)."]}